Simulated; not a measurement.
{"formula": "Sm3NiGaS7", "space_group": "P6_3", "property": "lattice thermal conductivity", "of": {"temperature_K": 300}, "method": {"name": "the phonons' Boltzmann equation with three-phonon, four-phonon and isotope scattering but none by spins, and wave-like tunnelling between branches, on forces from r²SCAN", "program": "Our DFT code, phono3py 4.13 and FourPhonon 1.3, with our own scripts for the force constants", "known_error": "In our test of r²SCAN near 300 K on 44 crystals that are bonded in three dimensions, it lay typically 13% above single crystals' measured values and 50% above polycrystals', and one in ten was off by a factor of 2. None of those was a metal or a magnet, or held hydrogen."}, "notes": ["The crystal is taken as perfectly ordered, and any mixing of its elements on one kind of site, as in a solid solution, would usually lower the conductivity, and greatly if their masses differ widely.", "The conductivity is a mean over directions, for the perfect lattice as it is at 0 K, whether or not that survives to this temperature.", "The force constants were fitted to the forces in 58 randomly displaced supercells, with Born charges found by perturbation theory in our DFT code with PBEsol+U, on the crystal as relaxed in that, with a U of 6.2 eV on Ni.", "The forces are those of the antiferromagnetic state that was calculated, at 0 K. Heat that the spins carry is left out, and so is their scattering of phonons. That scattering would lower the lattice's part, above all where the spins are disordered. In our test at 300 K, MnF₂, MnO and MnTe, and NiO and Fe₂O₃ with a U, came out at 0.7 to 1.4 times their measured conductivities, but Cr₂O₃ at 3.4 times.", "The strongest bonds set the cubic forces' share, which says little of a loosely held atom.", "The carriers' medians are weighted by the heat that each mode carries, and that of the free path needn't be the product of the other two. These medians follow whichever modes still carry the heat, so more scattering can raise them.", "Branches are counted from the lowest at each wavevector.", "The phonons' mesh has 225 wavevectors, and a listed mode's share of the heat is that of all its equivalent wavevectors together. The modes nearest Γ also stand for the longer waves that the mesh misses, so their shares, and those of the lowest frequencies, depend on the mesh.", "Tunnelling between branches is in the conductivity, and is left out of the shares of the heat and of the medians.", "The 4f levels of Sm, which scatter phonons and hold heat in a real crystal, are left out.", "An element's sites are numbered in the order in which the structure lists them.", "The heat capacity and the diffusivity too are the vibrations' alone.", "Wavevectors q are in the reciprocal axes of the conventional cell.", "Our tests of these vibrations against measurement had no crystal with a partly filled 4f shell in the core.", "The remaining notes are on the crystal's structure and ground state.", "Sm is calculated as trivalent, with its 4f electrons held in the core, so their moment and levels are left out. Its PAW file is pslibrary's, regenerated with an added f projector that was set by agreement with VASP.", "Sm's empty 4f level may really lie below the conduction band, and narrow the gap.", "r²SCAN can choose the wrong magnetic order, or give one to a crystal that really has none."], "caution": "The crystal's structure or ground state is in some doubt; see the notes after the results.", "structure": {"cell": {"a": 9.746, "c": 6.188}, "sites": [["Sm", "6c", 0.1566, 0.376, 0], ["Ni", "2a", 0, 0, 0.1732], ["Ga", "2b", "1/3", "2/3", 0.5755], ["S", "2b", "1/3", "2/3", 0.2132], ["S", "6c", 0.0896, 0.5671, 0.7262], ["S", "6c", 0.0984, 0.2288, 0.4121]], "relaxed_in": "r²SCAN", "starting_structure": "a calculated one from the Materials Project"}, "values": {"conductivity_W_per_m_K": 1.7, "conductivity_by_axis_W_per_m_K": {"a": 1.3, "b": 1.3, "c": 2.5}, "isotopically_pure_conductivity_W_per_m_K": 1.7, "conductivity_in_100_nm_grains_W_per_m_K": 1.2, "conductivity_by_axis_within_one_100_nm_grain_W_per_m_K": {"a": 0.98, "b": 0.98, "c": 1.7}, "frequency_below_which_heat_is_carried_in_100_nm_grains_cm-1": {"50%": 43, "90%": 107}, "percent_of_heat_by_the_lowest_three_branches_in_100_nm_grains": 64, "lattice_thermal_diffusivity_mm2_per_s": 0.95, "isochoric_heat_capacity_MJ_per_m3_K": 1.79, "heat_carriers": {"median_free_path_nm": 31, "median_speed_km_per_s": 2.2, "median_lifetime_ps": 14, "percent_of_heat_capacity_that_carries_half_the_heat": 0.58}, "frequency_below_which_heat_is_carried_cm-1": {"50%": 36, "90%": 86}, "percent_of_heat_by_frequency_cm-1": {"0 to 40": 58, "40 to 60": 20, "60 to 80": 9, "80 to 100": 5, "100 to 120": 2, "120 to 140": 2, "over 140": 4}, "percent_of_heat_by_branch": {"1": 27, "2": 26, "3": 20, "4": 5, "5": 2, "6": 1, "7 to 72": 18}, "modes_that_carry_the_most_heat": [{"branch": 3, "at": "q = (0, 0, 1/9)", "equivalent_wavevectors": 2, "frequency_cm-1": 27, "speed_km_per_s": 4.4, "lifetime_ps": 64, "percent_of_heat": 8.9}, {"branch": 1, "at": "q = (1/5, 0, 1/9)", "equivalent_wavevectors": 12, "frequency_cm-1": 23, "speed_km_per_s": 2.2, "lifetime_ps": 30, "percent_of_heat": 6.2}, {"branch": 2, "at": "q = (1/5, 0, 1/9)", "equivalent_wavevectors": 12, "frequency_cm-1": 26, "speed_km_per_s": 2.4, "lifetime_ps": 24, "percent_of_heat": 6.2}, {"branch": 2, "at": "q = (1/5, 0, 0)", "equivalent_wavevectors": 6, "frequency_cm-1": 21, "speed_km_per_s": 2.6, "lifetime_ps": 29, "percent_of_heat": 5.6}, {"branch": 1, "at": "q = (1/5, 0, 0)", "equivalent_wavevectors": 6, "frequency_cm-1": 20, "speed_km_per_s": 2.4, "lifetime_ps": 34, "percent_of_heat": 5.5}, {"branch": 3, "at": "q = (1/5, 0, 0)", "equivalent_wavevectors": 6, "frequency_cm-1": 34, "speed_km_per_s": 3.3, "lifetime_ps": 16, "percent_of_heat": 5.0}, {"branch": 3, "at": "q = (1/5, 0, 1/9)", "equivalent_wavevectors": 12, "frequency_cm-1": 43, "speed_km_per_s": 3.0, "lifetime_ps": 10, "percent_of_heat": 4.2}, {"branch": 1, "at": "q = (1/5, 0, 2/9)", "equivalent_wavevectors": 12, "frequency_cm-1": 34, "speed_km_per_s": 2.4, "lifetime_ps": 16, "percent_of_heat": 3.3}], "heat_capacity_weighted_anharmonic_linewidth_percent_of_frequency": 2.0, "cubic_forces_at_classical_thermal_displacements_percent_of_harmonic": 18, "four_phonon_percent_of_heat_carrying_phonons_scattering": 5, "tunnelling_percent_of_conductivity": 11}, "ground_state": {"method": "r²SCAN", "program": "our DFT code", "energy_above_hull_meV_per_atom": 0, "magnetic_order_without_4f_moments": "antiferromagnetic"}, "notes_on_the_results": {"notes": ["The conductivity would be 5% higher without four-phonon scattering, and unchanged in the relaxation-time approximation.", "Our own correction for the longest sound waves, which phono3py's mesh samples poorly, gives 16% of the conductivity.", "The grains' walls are taken to scatter every phonon. The conductivity in grains includes 0.19 W/(m K) of tunnelling, which was calculated again with the walls' scattering added to the modes' widths. The values by axis within one grain include tunnelling.", "Tunnelling isn't calculated again for the mean values without four-phonon scattering and with one isotope of each element, but is held at 0.19 W/(m K).", "By the fitted force constants, the lowest optical mode at Γ is 45 cm⁻¹, moving the atoms mostly perpendicular to c, with 87% of its kinetic energy on Sm and 12% on S; and the lowest mode of the waves that double the cell, at M, is 38 cm⁻¹, moving the atoms mostly perpendicular to c, with 73% of its kinetic energy on Sm and 19% on S (12% on S2). Under 40 cm⁻¹ the fit can be off by tens of cm⁻¹, and can hide a weak instability. A mode can be low because its atoms are heavy, so these shares needn't show which atom is held most loosely.", "A separate calculation of its harmonic spectrum, by frozen waves, found no imaginary mode at its own wavevectors.", "The remaining notes are on the crystal's structure and ground state.", "Without a U, the gap in r²SCAN of a compound with moments on an open d shell can be several times too narrow."]}, "run_times": {"this_property": ["Drawing of randomly displaced supercells: 2 s on 4 vCPUs (AMD EPYC).", "Our DFT code, r²SCAN single point, 62 runs (spin-polarised): from 25 s (72 atoms, 3 k-points) to 3.8 min (120 atoms, 12 k-points) on 16 vCPUs (AMD EPYC), summing to 66 min.", "Our DFT code, PBEsol+U single point (24 atoms, 36 k-points, spin-polarised): 1.9 min on 4 vCPUs (AMD EPYC).", "Our DFT code, PBEsol+U single point (24 atoms, 96 k-points, spin-polarised): 50 s on 16 vCPUs (AMD EPYC).", "Our DFT code, PBEsol+U relaxation (24 atoms, 36 k-points, spin-polarised, 7 steps): 2.5 min on 16 vCPUs (AMD EPYC).", "Our DFT code, PBEsol+U single point with band energies, 3 runs (24 atoms, 96 k-points, spin-polarised): from 58 s (bands at 9 k-points) to 1.9 min (bands at 59 k-points) on 16 vCPUs (AMD EPYC), summing to 4.1 min.", "Our DFT code, PBEsol+U DFPT permittivity and Born charges with their ground state (24 atoms, 45 k-points, 288-point k-mesh for the field's response in a reduced basis, spin-polarised): 7.3 min on 32 vCPUs (Intel Xeon).", "phono3py and FourPhonon, phonon Boltzmann transport with three-phonon scattering and randomly sampled four-phonon processes, after a fit of force constants to given forces (24 atoms, 225 three-phonon q-points): 3.0 min on 16 vCPUs (AMD EPYC).", "Together these used 24 vCPU-hours."]}}